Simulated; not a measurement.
{"material": "LaCu₂ on 4H-SiC(0001)", "family": "contacts to silicon carbide", "design": {"semiconductor": "4H-SiC", "face": "(0001)", "contact": "LaCu2"}, "name": "LaCu₂ on 4H-SiC(0001)", "semiconductor": "4H-SiC", "semiconductor_face": "(0001)", "contact": "LaCu2", "contact_structure": "relaxed from COD 1524225", "contact_space_group": "P6/mmm", "spin": "none, so any magnetic order is left out", "terminating_element": null, "segregated_element": null, "method": "Periodic cells of alternating semiconductor and contact, each with two interfaces and its own orientation of the contact, which takes the strain. The learned potential PET-MAD chose each cell's endings and arrangement. Our DFT code then relaxed all but the semiconductor's middle in r²SCAN (PAW, 480 eV). A barrier joins r²SCAN's Fermi level to the bulk's HSE06 band edges through the electrostatic potential in that middle, with spin–orbit coupling in the valence edge. It is the named face's, and the interface energy is the mean of that face's and the opposite one's. The interface energy is against the bulk semiconductor and the strained contact, whose strain energy is the learned potential's, at the chemical potentials given, which are in the middle of any range that is left free, and against the pure element for any added atoms. That with no reservoir has each cell at the potentials that favour it least, of those that the two crystals allow. A relaxation has settled once its forces are under 0.12 eV/Å and the next step promises under 0.03 eV, or once they are under 0.35 eV/Å and two steps have gained under 0.03 eV.", "check_against_measurements": {"summary": "This method failed its comparison with measurements on such contacts. Against 8 published barriers of cleanly laid or reacted contacts on bare 6H-SiC, it was 0.39 eV off (root mean square), and 0.18 eV too high on average. Seven more, on oxygen-covered 3C-SiC, were 0.71 eV too low. Over all 15, the difference between two contacts was 0.51 eV off, which is worse than the 0.41 eV of predicting none, and had the right sign in only 12 of 23 pairs that differ by 0.2 eV or more. Most compounds, and interface energies, are unchecked. The calculated gaps are 0.11 to 0.14 eV under the measured ones in Hara's thesis (Kyoto University). So these values are this method's, and aren't known to be a real contact's.", "properties": {}}, "notes": ["on this polar face the barrier is rough, as the potential's slope in the semiconductor's middle is followed in a straight line to the face", "every interface is clean and at 0 K; the search lets the outer 3 to 4 Å of each crystal mix, which for a reactive metal can take up most or all of the contact, as that may be only 11 Å thick", "the search is short and can miss the lowest arrangement, and the barriers have no image lowering or band bending", "the k-mesh is shifted to leave out the zone's centre, so states at a band's very edge aren't sampled; a negative barrier means that the Fermi level lies in the band, and its size is rough", "VASP supplied the band edges' small steps from the k-mesh to the true extrema, and the spin–orbit shift", "the search could add or remove outer atoms, so the element that meets the contact needn't be the one that usually ends this face"], "electron_barrier_eV": 1.34, "hole_barrier_eV": 1.79, "hse06_band_gap_eV": 3.14, "interface_energy_J_per_m2": 1.29, "interface_energy_with_no_reservoir_J_per_m2": 1.51, "values_are": "means over the cells", "cells_without_a_result": 0, "barrier_standard_error_eV": 0.16, "barrier_standard_error_is": "from the 0.27 eV by which such a contact's cells usually scatter", "chemical_potentials_against_the_elements_eV": {"Si": -0.36, "C": -0.36, "La": -0.3, "Cu": -0.15}, "cells": [{"contact_face": "(10-11)", "contact_strains_percent": [-0.7, -4.6], "area_angstrom2": 65.5, "formula": "C72Cu24La15Si76", "electron_barrier_eV": 1.3, "hole_barrier_eV": 1.84, "interface_energy_J_per_m2": 1.32, "rough_electron_barrier_at_the_opposite_face_eV": 2.0, "k_mesh": [4, 4, 1], "largest_force_eV_per_angstrom": 0.093, "relaxation_settled": true, "thickest_mixed_layer_angstrom": 0.6, "contact_atoms": 39, "contact_atoms_over_3.6_angstrom_from_the_semiconductors": 21, "structure_from_the_learned_potential": {"lattice_angstrom": [[-1.538, 7.991, 0.0], [-7.689, -2.664, 0.0], [-2.456, -4.517, 36.428]], "species": ["Cu", "Cu", "Cu", "La", "La", "La", "Cu", "Cu", "Cu", "Cu", "Si", "La", "La", "La", "Si", "Cu", "Cu", "C", "C", "C", "C", "C", "C", "C", "C", "Si", "Si", "Si", "Si", "Si", "Si", "Si", "Si", "C", "C", "C", "C", "C", "C", "C", "C", "Si", "Si", "Si", "Si", "Si", "Si", "Si", "Si", "C", "C", "C", "C", "C", "C", "C", "C", "Si", "Si", "Si", "Si", "Si", "Si", "Si", "Si", "C", "C", "C", "C", "C", "C", "C", "C", "Si", "Si", "Si", "Si", "Si", "Si", "Si", "Si", "C", "C", "C", "C", "C", "C", "C", "C", "Si", "Si", "Si", "Si", "Si", "Si", "Si", "Si", "C", "C", "C", "C", "C", "C", "C", "C", "Si", "Si", "Si", "Si", "Si", "Si", "Si", "Si", "C", "C", "C", "C", "C", "C", "C", "C", "Si", "Si", "Si", "Si", "Si", "Si", "Si", "Si", "C", "C", "C", "C", "C", "C", "C", "C", "Si", "Si", "Si", "Si", "Si", "Si", "Si", "Si", "C", "C", "C", "C", "C", "C", "C", "C", "Si", "Si", "Si", "Si", "Si", "Si", "Si", "Si", "Si", "Si", "Cu", "Cu", "La", "La", "La", "Cu", "Cu", "Cu", "Cu", "La", "La", "La", "Cu", "Cu", "Cu", "Cu", "Cu", "Cu", "La", "La", "La", "Cu", "Cu", "Cu"], "cartesian_positions_angstrom": [[-6.263, 3.541, -15.75], [-2.633, -0.812, -15.652], [-0.635, 2.606, -15.607], [-3.29, 4.121, -15.168], [-8.976, 5.061, -15.176], [-5.229, 0.745, -15.141], [-6.021, 5.794, -14.879], [-8.084, 2.246, -14.764], [-2.228, 1.219, -14.166], [-5.93, -1.451, -13.057], [-3.861, 2.352, -12.618], [-6.474, 3.702, -12.494], [-8.251, 0.374, -12.434], [-4.448, 6.689, -12.417], [-0.074, -0.004, -12.267], [-1.736, 5.639, -12.07], [-5.25, 0.634, -12.0], [-4.575, 2.632, -10.548], [-6.142, 5.315, -10.449], [-7.735, 2.654, -10.446], [-3.046, 5.363, -10.427], [-6.191, -0.018, -10.368], [-0.024, 0.02, -10.346], [-3.102, -0.029, -10.317], [-1.544, 2.657, -10.268], [-4.575, 4.441, -9.884], [-6.176, 1.766, -9.832], [-3.057, 1.741, -9.797], [-7.691, 4.448, -9.778], [-4.645, -0.921, -9.768], [-1.564, 4.438, -9.746], [-3.09, 7.108, -9.712], [-7.705, -0.885, -9.706], [-4.602, 4.428, -7.94], [-6.148, 1.788, -7.918], [-7.689, 4.438, -7.881], [-3.094, 1.772, -7.874], [-4.627, -0.906, -7.863], [-1.539, 4.448, -7.851], [-3.074, 7.104, -7.835], [-7.684, -0.891, -7.829], [-6.138, 3.555, -7.278], [-3.079, 3.546, -7.258], [-4.62, 0.88, -7.26], [-4.618, 6.2, -7.259], [-7.685, 0.898, -7.248], [-1.553, 0.894, -7.23], [-1.533, 6.215, -7.231], [-6.15, -1.785, -7.227], [-1.543, 0.89, -5.337], [-3.078, 3.552, -5.353], [-6.152, -1.782, -5.336], [-7.684, 0.892, -5.348], [-1.534, 6.218, -5.338], [-4.614, 6.208, -5.354], [-4.619, 0.885, -5.354], [-6.146, 3.552, -5.366], [-7.69, -0.887, -4.727], [-1.538, 4.439, -4.73], [-4.613, -0.89, -4.73], [-6.149, 1.777, -4.731], [-7.684, 4.436, -4.726], [-3.078, 7.101, -4.728], [-3.082, 1.777, -4.729], [-4.613, 4.437, -4.73], [-7.69, -0.888, -2.836], [-1.538, 4.44, -2.836], [-4.614, -0.888, -2.836], [-6.152, 1.776, -2.836], [-7.69, 4.44, -2.836], [-3.076, 7.103, -2.836], [-3.076, 1.776, -2.836], [-4.614, 4.44, -2.836], [-6.152, 0.0, -2.205], [-7.69, 2.664, -2.205], [-3.076, 0.0, -2.205], [-4.614, 2.664, -2.205], [-6.152, 5.327, -2.205], [0.0, 0.0, -2.205], [-1.538, 2.664, -2.205], [-3.076, 5.327, -2.205], [-6.152, 0.0, -0.312], [-7.69, 2.664, -0.312], [-3.076, 0.0, -0.312], [-4.614, 2.664, -0.312], [-6.152, 5.327, -0.312], [0.0, 0.0, -0.312], [-1.538, 2.664, -0.312], [-3.076, 5.327, -0.312], [-7.69, -0.888, 0.312], [-1.538, 4.44, 0.312], [-4.614, -0.888, 0.312], [-6.152, 1.776, 0.312], [-7.69, 4.44, 0.312], [-3.076, 7.103, 0.312], [-3.076, 1.776, 0.312], [-4.614, 4.44, 0.312], [-7.69, -0.888, 2.199], [-1.538, 4.44, 2.199], [-4.614, -0.888, 2.199], [-6.152, 1.776, 2.199], [-7.69, 4.44, 2.199], [-3.076, 7.103, 2.199], [-3.076, 1.776, 2.199], [-4.614, 4.44, 2.199], [-1.538, 0.888, 2.83], [-3.076, 3.552, 2.83], [-6.152, -1.776, 2.83], [-7.69, 0.888, 2.83], [-1.538, 6.215, 2.83], [-4.614, 6.215, 2.83], [-4.614, 0.888, 2.83], [-6.152, 3.552, 2.83], [-1.539, 0.884, 4.724], [-3.067, 3.556, 4.736], [-6.157, -1.778, 4.732], [-7.694, 0.891, 4.732], [-1.534, 6.208, 4.736], [-4.616, 6.218, 4.714], [-4.615, 0.895, 4.732], [-6.147, 3.557, 4.725], [-7.7, -0.884, 5.345], [-1.533, 4.438, 5.382], [-4.615, -0.887, 5.336], [-6.16, 1.784, 5.346], [-7.685, 4.432, 5.353], [-3.079, 7.093, 5.339], [-3.067, 1.778, 5.35], [-4.607, 4.45, 5.34], [-3.083, 7.084, 7.219], [-4.614, -0.886, 7.217], [-4.601, 4.459, 7.222], [-7.704, -0.886, 7.239], [-6.162, 1.788, 7.24], [-3.064, 1.779, 7.247], [-7.682, 4.431, 7.254], [-1.53, 4.436, 7.317], [-4.612, 2.687, 7.815], [-6.153, 0.0, 7.828], [-1.556, 7.979, 7.821], [-3.07, -0.012, 7.847], [-6.136, 5.335, 7.857], [-1.537, 2.655, 7.931], [-3.08, 5.331, 7.923], [-7.682, 2.67, 7.934], [-4.619, 2.71, 9.663], [-1.579, 7.97, 9.67], [-6.165, 0.006, 9.702], [-3.076, -0.02, 9.73], [-6.131, 5.348, 9.751], [-3.082, 5.33, 9.84], [-1.546, 2.637, 9.939], [-7.671, 2.683, 9.945], [-3.192, 1.736, 10.329], [-4.643, -0.853, 10.365], [-6.056, 1.747, 10.365], [-7.71, 4.56, 10.341], [-7.618, -0.958, 10.372], [-4.626, 4.419, 10.491], [-3.074, 7.125, 10.496], [-1.567, 4.453, 10.575], [-4.68, 1.39, 12.409], [-6.691, -2.055, 12.432], [-4.474, 3.71, 12.923], [-2.452, 7.3, 12.934], [-1.684, 2.181, 12.977], [-7.38, 2.958, 12.977], [-5.183, 6.466, 13.165], [-6.288, 0.022, 13.473], [-2.047, -0.036, 15.176], [-5.647, 4.345, 15.184], [-7.753, 0.868, 15.225], [-4.752, 1.547, 15.628], [-6.863, -2.083, 15.633], [-2.76, 5.078, 15.74], [-1.836, 2.178, 16.222], [-5.428, 6.614, 16.211], [-7.469, 3.079, 16.219], [-5.424, -0.482, 17.944], [-3.37, 3.063, 17.983], [-1.313, 6.608, 17.984], [-2.487, 0.142, 18.494], [-8.088, 1.068, 18.459], [-6.046, 4.629, 18.501], [-5.173, 1.723, 18.957], [-3.087, 5.277, 19.016], [-7.214, -1.809, 18.901]]}, "structure_relaxed_in_r2scan": {"lattice_angstrom": [[-1.538, 7.991, 0.0], [-7.689, -2.664, 0.0], [-2.487, -4.464, 36.514]], "species": ["Cu", "Cu", "Cu", "La", "La", "La", "Cu", "Cu", "Cu", "Cu", "Si", "La", "La", "La", "Si", "Cu", "Cu", "C", "C", "C", "C", "C", "C", "C", "C", "Si", "Si", "Si", "Si", "Si", "Si", "Si", "Si", "C", "C", "C", "C", "C", "C", "C", "C", "Si", "Si", "Si", "Si", "Si", "Si", "Si", "Si", "C", "C", "C", "C", "C", "C", "C", "C", "Si", "Si", "Si", "Si", "Si", "Si", "Si", "Si", "C", "C", "C", "C", "C", "C", "C", "C", "Si", "Si", "Si", "Si", "Si", "Si", "Si", "Si", "C", "C", "C", "C", "C", "C", "C", "C", "Si", "Si", "Si", "Si", "Si", "Si", "Si", "Si", "C", "C", "C", "C", "C", "C", "C", "C", "Si", "Si", "Si", "Si", "Si", "Si", "Si", "Si", "C", "C", "C", "C", "C", "C", "C", "C", "Si", "Si", "Si", "Si", "Si", "Si", "Si", "Si", "C", "C", "C", "C", "C", "C", "C", "C", "Si", "Si", "Si", "Si", "Si", "Si", "Si", "Si", "C", "C", "C", "C", "C", "C", "C", "C", "Si", "Si", "Si", "Si", "Si", "Si", "Si", "Si", "Si", "Si", "Cu", "Cu", "La", "La", "La", "Cu", "Cu", "Cu", "Cu", "La", "La", "La", "Cu", "Cu", "Cu", "Cu", "Cu", "Cu", "La", "La", "La", "Cu", "Cu", "Cu"], "cartesian_positions_angstrom": [[-6.282, 3.521, -15.789], [-2.61, -0.834, -15.696], [-0.601, 2.567, -15.62], [-3.324, 4.123, -15.208], [-8.977, 5.023, -15.13], [-5.217, 0.722, -15.194], [-6.04, 5.793, -14.908], [-8.132, 2.224, -14.762], [-2.254, 1.22, -14.163], [-5.942, -1.473, -13.043], [-3.865, 2.366, -12.62], [-6.504, 3.686, -12.441], [-8.264, 0.367, -12.423], [-4.478, 6.717, -12.405], [-0.11, 0.001, -12.24], [-1.852, 5.614, -12.281], [-5.26, 0.643, -12.014], [-4.568, 2.64, -10.548], [-6.136, 5.322, -10.45], [-7.717, 2.658, -10.437], [-3.033, 5.374, -10.449], [-6.172, -0.01, -10.36], [-0.021, 0.035, -10.332], [-3.093, -0.019, -10.308], [-1.539, 2.671, -10.264], [-4.566, 4.45, -9.873], [-6.165, 1.77, -9.807], [-3.058, 1.756, -9.796], [-7.69, 4.455, -9.772], [-4.636, -0.915, -9.75], [-1.555, 4.461, -9.75], [-3.077, 7.112, -9.714], [-7.696, -0.876, -9.7], [-4.598, 4.432, -7.931], [-6.141, 1.788, -7.897], [-7.685, 4.441, -7.877], [-3.09, 1.778, -7.875], [-4.624, -0.903, -7.855], [-1.537, 4.454, -7.854], [-3.071, 7.104, -7.837], [-7.682, -0.885, -7.827], [-6.136, 3.558, -7.27], [-3.075, 3.55, -7.256], [-4.612, 0.885, -7.252], [-4.614, 6.205, -7.254], [-7.687, 0.903, -7.244], [-1.551, 0.896, -7.234], [-1.532, 6.217, -7.229], [-6.148, -1.78, -7.223], [-1.542, 0.892, -5.34], [-3.076, 3.554, -5.352], [-6.152, -1.781, -5.334], [-7.684, 0.893, -5.346], [-1.532, 6.22, -5.337], [-4.613, 6.209, -5.352], [-4.617, 0.886, -5.35], [-6.145, 3.554, -5.362], [-7.69, -0.886, -4.726], [-1.537, 4.442, -4.728], [-4.613, -0.89, -4.728], [-6.148, 1.779, -4.729], [-7.684, 4.438, -4.724], [-3.076, 7.104, -4.727], [-3.08, 1.779, -4.728], [-4.611, 4.438, -4.728], [-7.69, -0.888, -2.836], [-1.538, 4.44, -2.836], [-4.614, -0.888, -2.836], [-6.152, 1.776, -2.836], [-7.69, 4.44, -2.836], [-3.076, 7.103, -2.836], [-3.076, 1.776, -2.836], [-4.614, 4.44, -2.836], [-6.152, 0.0, -2.205], [-7.69, 2.664, -2.205], [-3.076, 0.0, -2.205], [-4.614, 2.664, -2.205], [-6.152, 5.327, -2.205], [0.0, 0.0, -2.205], [-1.538, 2.664, -2.205], [-3.076, 5.327, -2.205], [-6.152, 0.0, -0.312], [-7.69, 2.664, -0.312], [-3.076, 0.0, -0.312], [-4.614, 2.664, -0.312], [-6.152, 5.327, -0.312], [0.0, 0.0, -0.312], [-1.538, 2.664, -0.312], [-3.076, 5.327, -0.312], [-7.69, -0.888, 0.312], [-1.538, 4.44, 0.312], [-4.614, -0.888, 0.312], [-6.152, 1.776, 0.312], [-7.69, 4.44, 0.312], [-3.076, 7.103, 0.312], [-3.076, 1.776, 0.312], [-4.614, 4.44, 0.312], [-7.69, -0.888, 2.199], [-1.538, 4.44, 2.199], [-4.614, -0.888, 2.199], [-6.152, 1.776, 2.199], [-7.69, 4.44, 2.199], [-3.076, 7.103, 2.199], [-3.076, 1.776, 2.199], [-4.614, 4.44, 2.199], [-1.538, 0.888, 2.83], [-3.076, 3.552, 2.83], [-6.152, -1.776, 2.83], [-7.69, 0.888, 2.83], [-1.538, 6.215, 2.83], [-4.614, 6.215, 2.83], [-4.614, 0.888, 2.83], [-6.152, 3.552, 2.83], [-1.538, 0.88, 4.722], [-3.066, 3.552, 4.735], [-6.156, -1.78, 4.731], [-7.692, 0.888, 4.729], [-1.533, 6.206, 4.735], [-4.616, 6.215, 4.713], [-4.614, 0.892, 4.731], [-6.146, 3.553, 4.723], [-7.7, -0.888, 5.343], [-1.531, 4.435, 5.379], [-4.614, -0.89, 5.336], [-6.159, 1.782, 5.344], [-7.683, 4.431, 5.351], [-3.078, 7.09, 5.338], [-3.066, 1.774, 5.349], [-4.606, 4.446, 5.339], [-3.08, 7.08, 7.216], [-4.614, -0.891, 7.218], [-4.599, 4.451, 7.219], [-7.704, -0.89, 7.234], [-6.161, 1.784, 7.235], [-3.065, 1.771, 7.244], [-7.68, 4.429, 7.249], [-1.525, 4.43, 7.315], [-4.611, 2.679, 7.818], [-6.157, -0.002, 7.824], [-1.553, 7.975, 7.82], [-3.067, -0.021, 7.848], [-6.131, 5.328, 7.856], [-1.54, 2.645, 7.929], [-3.075, 5.324, 7.921], [-7.678, 2.67, 7.932], [-4.613, 2.692, 9.666], [-1.569, 7.964, 9.667], [-6.172, 0.003, 9.692], [-3.071, -0.034, 9.734], [-6.122, 5.337, 9.752], [-3.07, 5.317, 9.836], [-1.547, 2.62, 9.941], [-7.66, 2.684, 9.943], [-3.192, 1.71, 10.35], [-4.65, -0.86, 10.353], [-6.053, 1.74, 10.364], [-7.698, 4.563, 10.357], [-7.618, -0.968, 10.365], [-4.608, 4.407, 10.502], [-3.06, 7.106, 10.5], [-1.556, 4.442, 10.58], [-4.689, 1.396, 12.411], [-6.683, -2.024, 12.42], [-4.471, 3.72, 12.909], [-2.45, 7.31, 12.903], [-1.683, 2.246, 12.958], [-7.433, 2.938, 12.954], [-5.189, 6.479, 13.106], [-6.273, 0.028, 13.503], [-2.072, -0.016, 15.145], [-5.673, 4.383, 15.148], [-7.774, 0.88, 15.248], [-4.764, 1.604, 15.643], [-6.888, -2.092, 15.636], [-2.769, 5.108, 15.75], [-1.826, 2.162, 16.26], [-5.44, 6.634, 16.211], [-7.453, 3.087, 16.232], [-5.439, -0.467, 17.922], [-3.354, 3.068, 18.03], [-1.305, 6.623, 18.0], [-2.519, 0.147, 18.545], [-8.094, 1.093, 18.495], [-6.044, 4.666, 18.525], [-5.183, 1.742, 18.997], [-3.085, 5.28, 19.099], [-7.242, -1.782, 18.934]]}}, {"contact_face": "(0001)", "contact_strains_percent": [-5.4, -5.4], "area_angstrom2": 57.4, "formula": "C63Cu24La16Si63", "electron_barrier_eV": 1.49, "hole_barrier_eV": 1.65, "interface_energy_J_per_m2": 1.12, "rough_electron_barrier_at_the_opposite_face_eV": 2.1, "k_mesh": [4, 4, 1], "largest_force_eV_per_angstrom": 0.053, "relaxation_settled": true, "thickest_mixed_layer_angstrom": 0.0, "contact_atoms": 40, "contact_atoms_over_3.6_angstrom_from_the_semiconductors": 32, "structure_from_the_learned_potential": {"lattice_angstrom": [[-1.538, 7.991, 0.0], [-6.152, -5.327, 0.0], [-1.532, -3.519, 38.006]], "species": ["Cu", "Cu", "Cu", "Cu", "Cu", "Cu", "Cu", "Cu", "La", "La", "La", "La", "C", "C", "C", "C", "C", "C", "C", "Si", "Si", "Si", "Si", "Si", "Si", "Si", "C", "C", "C", "C", "C", "C", "C", "Si", "Si", "Si", "Si", "Si", "Si", "Si", "C", "C", "C", "C", "C", "C", "C", "Si", "Si", "Si", "Si", "Si", "Si", "Si", "C", "C", "C", "C", "C", "C", "C", "Si", "Si", "Si", "Si", "Si", "Si", "Si", "C", "C", "C", "C", "C", "C", "C", "Si", "Si", "Si", "Si", "Si", "Si", "Si", "C", "C", "C", "C", "C", "C", "C", "Si", "Si", "Si", "Si", "Si", "Si", "Si", "C", "C", "C", "C", "C", "C", "C", "Si", "Si", "Si", "Si", "Si", "Si", "Si", "C", "C", "C", "C", "C", "C", "C", "Si", "Si", "Si", "Si", "Si", "Si", "Si", "C", "C", "C", "C", "C", "C", "C", "Si", "Si", "Si", "Si", "Si", "Si", "Si", "La", "La", "La", "La", "Cu", "Cu", "Cu", "Cu", "Cu", "Cu", "Cu", "Cu", "La", "La", "La", "La", "Cu", "Cu", "Cu", "Cu", "Cu", "Cu", "Cu", "Cu", "La", "La", "La", "La"], "cartesian_positions_angstrom": [[-3.077, 5.326, -14.67], [-0.776, -0.439, -14.665], [-3.846, -3.121, -14.666], [-1.528, 3.556, -14.669], [-6.127, 2.664, -14.605], [-2.317, 1.31, -14.607], [-5.398, -1.314, -14.604], [-4.612, 0.885, -14.492], [-6.151, -3.548, -12.582], [-7.089, 0.7, -12.448], [-3.209, -1.166, -12.444], [-3.533, 3.125, -12.444], [-3.079, 5.326, -10.531], [-4.636, -2.642, -10.442], [-1.552, 2.634, -10.443], [-7.663, 2.666, -10.443], [-4.614, 2.654, -10.333], [-3.088, 0.001, -10.333], [-6.15, 0.005, -10.331], [-4.64, 4.462, -9.824], [-1.55, 4.406, -9.824], [-1.508, -0.881, -9.823], [-4.648, -0.885, -9.753], [-3.068, 1.744, -9.752], [-6.135, 1.799, -9.752], [-6.155, -3.554, -9.74], [-4.612, 4.45, -7.898], [-1.552, 4.434, -7.898], [-1.531, -0.899, -7.898], [-6.153, -3.554, -7.857], [-4.617, -0.895, -7.851], [-3.072, 1.775, -7.851], [-6.157, 1.778, -7.851], [-3.08, 3.554, -7.257], [-3.071, -1.777, -7.257], [-1.541, 6.207, -7.258], [-6.163, -1.772, -7.247], [-6.142, 3.555, -7.247], [-1.539, 0.874, -7.247], [-4.615, 0.886, -7.238], [-1.536, 0.883, -5.348], [-3.078, 3.553, -5.353], [-6.156, -1.776, -5.349], [-1.539, 6.212, -5.353], [-3.073, -1.776, -5.353], [-4.614, 0.887, -5.342], [-6.148, 3.555, -5.349], [-6.152, -3.553, -4.731], [-1.541, 4.439, -4.73], [-4.613, -0.89, -4.732], [-6.153, 1.775, -4.732], [-1.537, -0.892, -4.73], [-3.075, 1.776, -4.732], [-4.612, 4.441, -4.73], [-6.152, -3.552, -2.836], [-1.538, 4.44, -2.836], [-4.614, -0.888, -2.836], [-6.152, 1.776, -2.836], [-1.538, -0.888, -2.836], [-3.076, 1.776, -2.836], [-4.614, 4.44, -2.836], [-4.614, -2.664, -2.205], [-6.152, 0.0, -2.205], [-3.076, 0.0, -2.205], [-4.614, 2.664, -2.205], [0.0, 0.0, -2.205], [-1.538, 2.664, -2.205], [-3.076, 5.327, -2.205], [-4.614, -2.664, -0.312], [-6.152, 0.0, -0.312], [-3.076, 0.0, -0.312], [-4.614, 2.664, -0.312], [0.0, 0.0, -0.312], [-1.538, 2.664, -0.312], [-3.076, 5.327, -0.312], [-6.152, -3.552, 0.312], [-1.538, 4.44, 0.312], [-4.614, -0.888, 0.312], [-6.152, 1.776, 0.312], [-1.538, -0.888, 0.312], [-3.076, 1.776, 0.312], [-4.614, 4.44, 0.312], [-6.152, -3.552, 2.199], [-1.538, 4.44, 2.199], [-4.614, -0.888, 2.199], [-6.152, 1.776, 2.199], [-1.538, -0.888, 2.199], [-3.076, 1.776, 2.199], [-4.614, 4.44, 2.199], [-1.538, 0.888, 2.83], [-3.076, 3.552, 2.83], [-6.152, -1.776, 2.83], [-1.538, 6.215, 2.83], [-3.076, -1.776, 2.83], [-4.614, 0.888, 2.83], [-6.152, 3.552, 2.83], [-1.537, 0.887, 4.726], [-3.071, 3.558, 4.729], [-6.157, -1.774, 4.729], [-1.534, 6.211, 4.729], [-3.077, -1.774, 4.726], [-4.611, 0.891, 4.726], [-6.151, 3.553, 4.736], [-6.157, -3.549, 5.35], [-1.537, 4.441, 5.369], [-4.62, -0.887, 5.342], [-6.149, 1.771, 5.35], [-1.533, -0.893, 5.342], [-3.072, 1.784, 5.342], [-4.609, 4.445, 5.35], [-1.528, -0.892, 7.228], [-4.624, -0.891, 7.229], [-3.074, 1.79, 7.229], [-6.162, -3.543, 7.243], [-4.603, 4.449, 7.242], [-6.15, 1.766, 7.243], [-1.537, 4.443, 7.287], [-3.076, 0.003, 7.804], [-7.68, 2.672, 7.856], [-4.612, -2.671, 7.858], [-4.622, 2.671, 7.857], [-3.074, 5.341, 7.908], [-1.548, 2.663, 7.91], [-6.142, -0.003, 7.91], [-3.079, 0.002, 9.658], [-6.132, -5.3, 9.739], [-4.647, 2.673, 9.741], [-4.604, -2.694, 9.743], [-3.071, 5.366, 9.855], [-1.576, 2.655, 9.857], [-6.125, -0.02, 9.858], [-1.539, -0.778, 10.352], [-3.172, 1.723, 10.358], [-4.521, -0.941, 10.358], [-6.14, -3.543, 10.448], [-4.614, 4.426, 10.456], [-6.166, 1.789, 10.455], [-1.539, 4.444, 10.513], [-3.194, 5.998, 13.028], [-2.05, 2.261, 13.027], [-5.524, -0.203, 13.027], [-6.162, 3.579, 13.186], [-3.073, 0.022, 15.002], [-4.589, 1.802, 15.099], [-0.777, 0.446, 15.102], [-3.859, -2.178, 15.106], [-1.536, 4.461, 15.116], [-6.926, 1.355, 15.119], [-3.841, 4.01, 15.123], [-6.145, -2.636, 15.15], [-6.148, 3.57, 17.231], [-3.084, 6.241, 17.175], [-5.374, -0.41, 17.186], [-2.31, 2.231, 17.186], [-3.843, -2.19, 19.252], [-0.769, 0.472, 19.253], [-4.61, 1.803, 19.284], [-1.536, 4.467, 19.232], [-3.84, 4.021, 19.258], [-6.916, 1.358, 19.259], [-3.075, 0.03, 19.252], [-6.15, -2.634, 19.251], [-6.164, 3.593, 21.348], [-3.073, 6.243, 21.3], [-5.388, -0.432, 21.341], [-2.289, 2.255, 21.34]]}, "structure_relaxed_in_r2scan": {"lattice_angstrom": [[-1.538, 7.991, 0.0], [-6.152, -5.327, 0.0], [-1.52, -3.543, 38.105]], "species": ["Cu", "Cu", "Cu", "Cu", "Cu", "Cu", "Cu", "Cu", "La", "La", "La", "La", "C", "C", "C", "C", "C", "C", "C", "Si", "Si", "Si", "Si", "Si", "Si", "Si", "C", "C", "C", "C", "C", "C", "C", "Si", "Si", "Si", "Si", "Si", "Si", "Si", "C", "C", "C", "C", "C", "C", "C", "Si", "Si", "Si", "Si", "Si", "Si", "Si", "C", "C", "C", "C", "C", "C", "C", "Si", "Si", "Si", "Si", "Si", "Si", "Si", "C", "C", "C", "C", "C", "C", "C", "Si", "Si", "Si", "Si", "Si", "Si", "Si", "C", "C", "C", "C", "C", "C", "C", "Si", "Si", "Si", "Si", "Si", "Si", "Si", "C", "C", "C", "C", "C", "C", "C", "Si", "Si", "Si", "Si", "Si", "Si", "Si", "C", "C", "C", "C", "C", "C", "C", "Si", "Si", "Si", "Si", "Si", "Si", "Si", "C", "C", "C", "C", "C", "C", "C", "Si", "Si", "Si", "Si", "Si", "Si", "Si", "La", "La", "La", "La", "Cu", "Cu", "Cu", "Cu", "Cu", "Cu", "Cu", "Cu", "La", "La", "La", "La", "Cu", "Cu", "Cu", "Cu", "Cu", "Cu", "Cu", "Cu", "La", "La", "La", "La"], "cartesian_positions_angstrom": [[-3.081, 5.335, -14.762], [-0.758, -0.437, -14.702], [-3.852, -3.092, -14.707], [-1.541, 3.558, -14.692], [-6.106, 2.68, -14.643], [-2.304, 1.303, -14.613], [-5.413, -1.288, -14.621], [-4.601, 0.893, -14.537], [-6.136, -3.556, -12.561], [-7.106, 0.717, -12.404], [-3.193, -1.195, -12.401], [-3.499, 3.147, -12.391], [-3.076, 5.326, -10.534], [-4.632, -2.652, -10.448], [-1.545, 2.639, -10.453], [-7.671, 2.667, -10.448], [-4.618, 2.654, -10.338], [-3.086, -0.001, -10.334], [-6.145, 0.002, -10.337], [-4.641, 4.459, -9.805], [-1.546, 4.406, -9.807], [-1.508, -0.881, -9.802], [-4.648, -0.888, -9.746], [-3.064, 1.741, -9.746], [-6.136, 1.801, -9.744], [-6.155, -3.554, -9.735], [-4.61, 4.449, -7.889], [-1.553, 4.436, -7.89], [-1.532, -0.9, -7.887], [-6.154, -3.554, -7.86], [-4.617, -0.896, -7.852], [-3.072, 1.776, -7.853], [-6.158, 1.778, -7.851], [-3.081, 3.554, -7.249], [-3.073, -1.776, -7.248], [-1.541, 6.208, -7.248], [-6.162, -1.772, -7.245], [-6.144, 3.554, -7.244], [-1.541, 0.876, -7.244], [-4.616, 0.886, -7.24], [-1.537, 0.882, -5.347], [-3.078, 3.552, -5.348], [-6.158, -1.777, -5.347], [-1.54, 6.212, -5.347], [-3.075, -1.776, -5.348], [-4.615, 0.887, -5.343], [-6.15, 3.555, -5.347], [-6.153, -3.552, -4.727], [-1.542, 4.439, -4.726], [-4.615, -0.89, -4.728], [-6.153, 1.775, -4.728], [-1.538, -0.892, -4.726], [-3.076, 1.775, -4.728], [-4.613, 4.441, -4.726], [-6.152, -3.552, -2.836], [-1.538, 4.44, -2.836], [-4.614, -0.888, -2.836], [-6.152, 1.776, -2.836], [-1.538, -0.888, -2.836], [-3.076, 1.776, -2.836], [-4.614, 4.44, -2.836], [-4.614, -2.664, -2.205], [-6.152, 0.0, -2.205], [-3.076, 0.0, -2.205], [-4.614, 2.664, -2.205], [0.0, 0.0, -2.205], [-1.538, 2.664, -2.205], [-3.076, 5.327, -2.205], [-4.614, -2.664, -0.312], [-6.152, 0.0, -0.312], [-3.076, 0.0, -0.312], [-4.614, 2.664, -0.312], [0.0, 0.0, -0.312], [-1.538, 2.664, -0.312], [-3.076, 5.327, -0.312], [-6.152, -3.552, 0.312], [-1.538, 4.44, 0.312], [-4.614, -0.888, 0.312], [-6.152, 1.776, 0.312], [-1.538, -0.888, 0.312], [-3.076, 1.776, 0.312], [-4.614, 4.44, 0.312], [-6.152, -3.552, 2.199], [-1.538, 4.44, 2.199], [-4.614, -0.888, 2.199], [-6.152, 1.776, 2.199], [-1.538, -0.888, 2.199], [-3.076, 1.776, 2.199], [-4.614, 4.44, 2.199], [-1.538, 0.888, 2.83], [-3.076, 3.552, 2.83], [-6.152, -1.776, 2.83], [-1.538, 6.215, 2.83], [-3.076, -1.776, 2.83], [-4.614, 0.888, 2.83], [-6.152, 3.552, 2.83], [-1.538, 0.885, 4.724], [-3.072, 3.557, 4.727], [-6.158, -1.775, 4.727], [-1.535, 6.209, 4.727], [-3.077, -1.774, 4.723], [-4.611, 0.888, 4.724], [-6.152, 3.552, 4.736], [-6.159, -3.549, 5.35], [-1.538, 4.439, 5.37], [-4.62, -0.889, 5.342], [-6.15, 1.768, 5.349], [-1.533, -0.894, 5.342], [-3.073, 1.782, 5.341], [-4.608, 4.445, 5.349], [-1.527, -0.891, 7.228], [-4.62, -0.896, 7.227], [-3.078, 1.785, 7.227], [-6.164, -3.545, 7.241], [-4.602, 4.448, 7.239], [-6.151, 1.761, 7.239], [-1.537, 4.44, 7.292], [-3.076, -0.001, 7.807], [-7.677, 2.671, 7.854], [-4.612, -2.678, 7.854], [-4.626, 2.67, 7.849], [-3.074, 5.342, 7.908], [-1.553, 2.657, 7.909], [-6.136, -0.01, 7.909], [-3.076, -0.003, 9.659], [-6.126, -5.3, 9.737], [-4.652, 2.67, 9.726], [-4.601, -2.703, 9.735], [-3.062, 5.371, 9.853], [-1.587, 2.652, 9.855], [-6.115, -0.036, 9.852], [-1.53, -0.763, 10.362], [-3.198, 1.717, 10.363], [-4.503, -0.966, 10.372], [-6.15, -3.534, 10.439], [-4.599, 4.42, 10.445], [-6.165, 1.77, 10.443], [-1.535, 4.441, 10.505], [-3.199, 5.942, 12.968], [-2.021, 2.276, 12.958], [-5.529, -0.163, 12.973], [-6.166, 3.56, 13.06], [-3.067, 0.029, 15.013], [-4.579, 1.814, 15.101], [-0.773, 0.435, 15.063], [-3.89, -2.162, 15.078], [-1.55, 4.463, 15.187], [-6.918, 1.363, 15.153], [-3.866, 4.036, 15.151], [-6.165, -2.636, 15.153], [-6.153, 3.583, 17.191], [-3.098, 6.249, 17.197], [-5.368, -0.375, 17.193], [-2.317, 2.235, 17.201], [-3.844, -2.189, 19.259], [-0.769, 0.474, 19.276], [-4.615, 1.807, 19.292], [-1.537, 4.47, 19.224], [-3.842, 4.031, 19.267], [-6.915, 1.37, 19.261], [-3.074, 0.037, 19.295], [-6.153, -2.625, 19.238], [-6.163, 3.597, 21.337], [-3.044, 6.231, 21.33], [-5.376, -0.44, 21.333], [-2.284, 2.276, 21.338]]}}, {"contact_face": "(11-20)", "contact_strains_percent": [5.3, -5.4], "area_angstrom2": 57.4, "formula": "C63Cu27La14Si67", "electron_barrier_eV": 1.24, "hole_barrier_eV": 1.9, "interface_energy_J_per_m2": 1.43, "rough_electron_barrier_at_the_opposite_face_eV": 2.33, "k_mesh": [4, 4, 1], "largest_force_eV_per_angstrom": 0.085, "relaxation_settled": true, "thickest_mixed_layer_angstrom": 0.4, "contact_atoms": 41, "contact_atoms_over_3.6_angstrom_from_the_semiconductors": 23, "structure_from_the_learned_potential": {"lattice_angstrom": [[-1.538, 7.991, 0.0], [-6.152, -5.327, 0.0], [2.046, -0.511, 38.589]], "species": ["La", "La", "Cu", "Cu", "Cu", "Cu", "Cu", "La", "La", "Cu", "Cu", "Cu", "Si", "Si", "C", "C", "C", "C", "C", "C", "C", "Si", "Si", "Si", "Si", "Si", "Si", "Si", "C", "C", "C", "C", "C", "C", "C", "Si", "Si", "Si", "Si", "Si", "Si", "Si", "C", "C", "C", "C", "C", "C", "C", "Si", "Si", "Si", "Si", "Si", "Si", "Si", "C", "C", "C", "C", "C", "C", "C", "Si", "Si", "Si", "Si", "Si", "Si", "Si", "C", "C", "C", "C", "C", "C", "C", "Si", "Si", "Si", "Si", "Si", "Si", "Si", "C", "C", "C", "C", "C", "C", "C", "Si", "Si", "Si", "Si", "Si", "Si", "Si", "C", "C", "C", "C", "C", "C", "C", "Si", "Si", "Si", "Si", "Si", "Si", "Si", "C", "C", "C", "C", "C", "C", "C", "Si", "Si", "Si", "Si", "Si", "Si", "Si", "C", "C", "C", "C", "C", "C", "C", "Si", "Si", "Si", "Si", "Si", "Si", "Si", "Cu", "Si", "Cu", "Si", "Cu", "La", "La", "Cu", "Cu", "Cu", "Cu", "La", "La", "Cu", "Cu", "Cu", "Cu", "La", "La", "Cu", "Cu", "Cu", "Cu", "La", "La", "Cu", "Cu", "Cu", "Cu", "La", "La"], "cartesian_positions_angstrom": [[-4.55, -3.513, -15.026], [-5.361, 0.59, -14.996], [-1.192, 3.378, -15.018], [-1.868, 7.426, -14.786], [-2.728, -1.026, -14.745], [-3.531, 2.906, -14.737], [-5.981, -1.635, -13.116], [-2.708, 5.105, -12.71], [-1.805, 1.279, -12.52], [-3.723, -0.837, -12.389], [-4.691, 2.72, -12.448], [-7.075, 2.469, -12.433], [-4.513, -3.17, -12.163], [-5.753, 0.459, -12.139], [-3.078, -0.026, -10.46], [-0.036, 0.009, -10.456], [-4.618, 2.672, -10.393], [-1.556, 2.679, -10.408], [-6.147, 0.028, -10.348], [-4.602, -2.696, -10.341], [-3.066, 5.316, -10.305], [-1.544, -0.906, -9.818], [-3.105, 1.778, -9.802], [-4.59, -0.888, -9.782], [-6.188, -3.557, -9.788], [-1.543, 4.42, -9.764], [-6.176, 1.835, -9.774], [-4.572, 4.419, -9.746], [-1.539, -0.878, -7.888], [-4.611, -0.895, -7.882], [-3.081, 1.764, -7.884], [-6.158, -3.557, -7.878], [-6.161, 1.786, -7.87], [-1.526, 4.436, -7.861], [-4.613, 4.432, -7.848], [-1.544, 6.219, -7.255], [-4.621, 0.885, -7.258], [-3.067, -1.776, -7.253], [-1.542, 0.884, -7.255], [-3.07, 3.544, -7.247], [-6.147, -1.783, -7.249], [-6.156, 3.554, -7.242], [-1.539, 0.888, -5.349], [-3.074, 3.548, -5.346], [-6.148, -1.778, -5.347], [-1.54, 6.216, -5.349], [-3.074, -1.775, -5.348], [-4.616, 0.887, -5.352], [-6.154, 3.552, -5.342], [-6.153, -3.552, -4.729], [-1.537, 4.438, -4.732], [-4.612, -0.889, -4.731], [-6.154, 1.775, -4.731], [-1.538, -0.888, -4.731], [-3.076, 1.774, -4.731], [-4.613, 4.439, -4.732], [-6.152, -3.552, -2.836], [-1.538, 4.44, -2.836], [-4.614, -0.888, -2.836], [-6.152, 1.776, -2.836], [-1.538, -0.888, -2.836], [-3.076, 1.776, -2.836], [-4.614, 4.44, -2.836], [-4.614, -2.664, -2.205], [-6.152, 0.0, -2.205], [-3.076, 0.0, -2.205], [-4.614, 2.664, -2.205], [0.0, 0.0, -2.205], [-1.538, 2.664, -2.205], [-3.076, 5.327, -2.205], [-4.614, -2.664, -0.312], [-6.152, 0.0, -0.312], [-3.076, 0.0, -0.312], [-4.614, 2.664, -0.312], [0.0, 0.0, -0.312], [-1.538, 2.664, -0.312], [-3.076, 5.327, -0.312], [-6.152, -3.552, 0.312], [-1.538, 4.44, 0.312], [-4.614, -0.888, 0.312], [-6.152, 1.776, 0.312], [-1.538, -0.888, 0.312], [-3.076, 1.776, 0.312], [-4.614, 4.44, 0.312], [-6.152, -3.552, 2.199], [-1.538, 4.44, 2.199], [-4.614, -0.888, 2.199], [-6.152, 1.776, 2.199], [-1.538, -0.888, 2.199], [-3.076, 1.776, 2.199], [-4.614, 4.44, 2.199], [-1.538, 0.888, 2.83], [-3.076, 3.552, 2.83], [-6.152, -1.776, 2.83], [-1.538, 6.215, 2.83], [-3.076, -1.776, 2.83], [-4.614, 0.888, 2.83], [-6.152, 3.552, 2.83], [-1.539, 0.89, 4.723], [-3.069, 3.557, 4.721], [-6.149, -1.781, 4.73], [-1.536, 6.217, 4.733], [-3.075, -1.77, 4.731], [-4.619, 0.894, 4.732], [-6.153, 3.545, 4.731], [-6.153, -3.562, 5.352], [-1.529, 4.441, 5.349], [-4.618, -0.882, 5.346], [-6.158, 1.774, 5.372], [-1.532, -0.88, 5.349], [-3.076, 1.783, 5.336], [-4.612, 4.438, 5.33], [-4.613, 4.434, 7.21], [-3.075, 1.789, 7.218], [-4.618, -0.879, 7.242], [-1.524, 4.443, 7.247], [-1.529, -0.874, 7.251], [-6.153, -3.57, 7.253], [-6.158, 1.769, 7.298], [-3.082, 5.327, 7.818], [-4.609, -2.668, 7.828], [-3.076, 0.024, 7.838], [-1.537, 2.661, 7.856], [-4.604, 2.666, 7.866], [-6.147, -0.011, 7.921], [-7.69, 2.664, 7.94], [-3.106, 5.332, 9.689], [-4.601, -2.668, 9.694], [-3.078, 0.052, 9.713], [-1.534, 2.674, 9.742], [-4.595, 2.661, 9.757], [-6.138, -0.026, 9.922], [-7.692, 2.662, 9.967], [-4.63, 4.438, 10.357], [-4.51, -0.931, 10.373], [-1.62, 4.423, 10.38], [-1.633, -0.928, 10.383], [-3.056, 1.798, 10.451], [-6.126, -3.452, 10.464], [-6.073, 1.777, 10.509], [-2.968, 5.0, 12.277], [-3.134, -1.314, 12.5], [-5.473, 4.453, 12.641], [-5.072, 2.064, 12.797], [-2.741, 2.393, 12.777], [-6.221, -0.916, 12.996], [-0.372, 0.23, 12.987], [-5.115, -2.782, 14.897], [-5.972, 1.568, 14.945], [-1.444, 2.422, 14.948], [-2.13, 6.201, 15.016], [-4.011, 4.016, 15.082], [-3.365, 0.109, 15.191], [-3.282, 6.225, 17.194], [-2.501, 2.264, 17.209], [-4.119, -2.248, 17.134], [-4.91, 1.821, 17.17], [-6.729, -0.678, 17.171], [-6.023, -4.687, 17.168], [-5.202, -2.444, 19.325], [-5.976, 1.563, 19.36], [-1.394, 2.44, 19.374], [-2.178, 6.43, 19.368], [-4.075, 4.001, 19.36], [-3.306, 0.01, 19.366], [-2.477, 2.236, 21.543], [-3.252, 6.244, 21.568], [-4.89, 1.772, 21.543], [-4.091, -2.204, 21.478], [-5.993, -4.684, 21.597], [-6.777, -0.648, 21.558]]}, "structure_relaxed_in_r2scan": {"lattice_angstrom": [[-1.538, 7.991, 0.0], [-6.152, -5.327, 0.0], [2.082, -0.525, 38.698]], "species": ["La", "La", "Cu", "Cu", "Cu", "Cu", "Cu", "La", "La", "Cu", "Cu", "Cu", "Si", "Si", "C", "C", "C", "C", "C", "C", "C", "Si", "Si", "Si", "Si", "Si", "Si", "Si", "C", "C", "C", "C", "C", "C", "C", "Si", "Si", "Si", "Si", "Si", "Si", "Si", "C", "C", "C", "C", "C", "C", "C", "Si", "Si", "Si", "Si", "Si", "Si", "Si", "C", "C", "C", "C", "C", "C", "C", "Si", "Si", "Si", "Si", "Si", "Si", "Si", "C", "C", "C", "C", "C", "C", "C", "Si", "Si", "Si", "Si", "Si", "Si", "Si", "C", "C", "C", "C", "C", "C", "C", "Si", "Si", "Si", "Si", "Si", "Si", "Si", "C", "C", "C", "C", "C", "C", "C", "Si", "Si", "Si", "Si", "Si", "Si", "Si", "C", "C", "C", "C", "C", "C", "C", "Si", "Si", "Si", "Si", "Si", "Si", "Si", "C", "C", "C", "C", "C", "C", "C", "Si", "Si", "Si", "Si", "Si", "Si", "Si", "Cu", "Si", "Cu", "Si", "Cu", "La", "La", "Cu", "Cu", "Cu", "Cu", "La", "La", "Cu", "Cu", "Cu", "Cu", "La", "La", "Cu", "Cu", "Cu", "Cu", "La", "La", "Cu", "Cu", "Cu", "Cu", "La", "La"], "cartesian_positions_angstrom": [[-4.535, -3.486, -15.001], [-5.433, 0.626, -14.981], [-1.202, 3.383, -15.035], [-1.905, 7.502, -14.827], [-2.741, -0.959, -14.809], [-3.536, 2.897, -14.789], [-5.993, -1.633, -13.114], [-2.687, 5.132, -12.676], [-1.845, 1.31, -12.496], [-3.744, -0.88, -12.398], [-4.698, 2.732, -12.446], [-7.095, 2.473, -12.444], [-4.489, -3.179, -12.15], [-5.747, 0.469, -12.135], [-3.074, -0.038, -10.468], [-0.019, 0.003, -10.438], [-4.619, 2.665, -10.373], [-1.547, 2.676, -10.4], [-6.139, 0.032, -10.355], [-4.604, -2.701, -10.341], [-3.066, 5.307, -10.31], [-1.537, -0.908, -9.809], [-3.102, 1.774, -9.788], [-4.588, -0.893, -9.777], [-6.182, -3.561, -9.775], [-1.537, 4.419, -9.76], [-6.172, 1.827, -9.754], [-4.574, 4.418, -9.741], [-1.535, -0.884, -7.884], [-4.608, -0.896, -7.881], [-3.076, 1.76, -7.881], [-6.154, -3.558, -7.871], [-6.157, 1.783, -7.862], [-1.521, 4.436, -7.864], [-4.612, 4.431, -7.848], [-1.542, 6.217, -7.249], [-4.618, 0.883, -7.254], [-3.065, -1.777, -7.249], [-1.537, 0.878, -7.249], [-3.067, 3.546, -7.248], [-6.146, -1.782, -7.246], [-6.153, 3.552, -7.235], [-1.538, 0.887, -5.347], [-3.072, 3.546, -5.348], [-6.146, -1.779, -5.346], [-1.539, 6.213, -5.347], [-3.073, -1.775, -5.348], [-4.615, 0.885, -5.352], [-6.154, 3.551, -5.339], [-6.152, -3.553, -4.727], [-1.535, 4.437, -4.731], [-4.611, -0.89, -4.729], [-6.153, 1.774, -4.73], [-1.536, -0.889, -4.729], [-3.075, 1.772, -4.73], [-4.612, 4.438, -4.731], [-6.152, -3.552, -2.836], [-1.538, 4.44, -2.836], [-4.614, -0.888, -2.836], [-6.152, 1.776, -2.836], [-1.538, -0.888, -2.836], [-3.076, 1.776, -2.836], [-4.614, 4.44, -2.836], [-4.614, -2.664, -2.205], [-6.152, 0.0, -2.205], [-3.076, 0.0, -2.205], [-4.614, 2.664, -2.205], [0.0, 0.0, -2.205], [-1.538, 2.664, -2.205], [-3.076, 5.327, -2.205], [-4.614, -2.664, -0.312], [-6.152, 0.0, -0.312], [-3.076, 0.0, -0.312], [-4.614, 2.664, -0.312], [0.0, 0.0, -0.312], [-1.538, 2.664, -0.312], [-3.076, 5.327, -0.312], [-6.152, -3.552, 0.312], [-1.538, 4.44, 0.312], [-4.614, -0.888, 0.312], [-6.152, 1.776, 0.312], [-1.538, -0.888, 0.312], [-3.076, 1.776, 0.312], [-4.614, 4.44, 0.312], [-6.152, -3.552, 2.199], [-1.538, 4.44, 2.199], [-4.614, -0.888, 2.199], [-6.152, 1.776, 2.199], [-1.538, -0.888, 2.199], [-3.076, 1.776, 2.199], [-4.614, 4.44, 2.199], [-1.538, 0.888, 2.83], [-3.076, 3.552, 2.83], [-6.152, -1.776, 2.83], [-1.538, 6.215, 2.83], [-3.076, -1.776, 2.83], [-4.614, 0.888, 2.83], [-6.152, 3.552, 2.83], [-1.539, 0.895, 4.722], [-3.071, 3.562, 4.72], [-6.149, -1.777, 4.73], [-1.537, 6.222, 4.73], [-3.075, -1.765, 4.73], [-4.619, 0.898, 4.732], [-6.154, 3.55, 4.73], [-6.154, -3.557, 5.352], [-1.53, 4.446, 5.343], [-4.618, -0.878, 5.344], [-6.158, 1.779, 5.367], [-1.532, -0.873, 5.346], [-3.076, 1.789, 5.335], [-4.614, 4.443, 5.328], [-4.617, 4.444, 7.202], [-3.076, 1.8, 7.214], [-4.62, -0.872, 7.236], [-1.53, 4.455, 7.235], [-1.532, -0.861, 7.242], [-6.153, -3.556, 7.252], [-6.16, 1.78, 7.293], [-3.088, 5.34, 7.809], [-4.61, -2.657, 7.835], [-3.08, 0.035, 7.838], [-1.537, 2.678, 7.858], [-4.606, 2.679, 7.864], [-6.15, -0.004, 7.909], [-7.694, 2.676, 7.938], [-3.113, 5.355, 9.669], [-4.593, -2.646, 9.702], [-3.075, 0.068, 9.709], [-1.531, 2.7, 9.739], [-4.59, 2.685, 9.752], [-6.143, -0.009, 9.888], [-7.691, 2.677, 9.945], [-4.617, 4.459, 10.361], [-4.512, -0.902, 10.375], [-1.636, 4.46, 10.38], [-1.634, -0.91, 10.384], [-3.047, 1.817, 10.454], [-6.123, -3.435, 10.483], [-6.07, 1.791, 10.488], [-2.931, 4.979, 12.359], [-3.081, -1.318, 12.511], [-5.454, 4.457, 12.638], [-5.114, 2.046, 12.799], [-2.773, 2.202, 12.774], [-6.211, -1.023, 12.964], [-0.367, 0.215, 12.98], [-5.108, -2.821, 14.931], [-5.97, 1.513, 14.943], [-1.445, 2.36, 14.951], [-2.145, 6.128, 14.965], [-4.001, 3.938, 15.095], [-3.337, 0.036, 15.22], [-3.241, 6.182, 17.197], [-2.504, 2.227, 17.239], [-4.102, -2.297, 17.163], [-4.934, 1.775, 17.182], [-6.738, -0.696, 17.208], [-6.026, -4.704, 17.22], [-5.191, -2.437, 19.364], [-5.975, 1.55, 19.404], [-1.411, 2.446, 19.42], [-2.2, 6.417, 19.414], [-4.084, 3.982, 19.37], [-3.306, -0.006, 19.414], [-2.483, 2.225, 21.604], [-3.255, 6.247, 21.641], [-4.897, 1.807, 21.591], [-4.092, -2.203, 21.541], [-5.994, -4.661, 21.624], [-6.774, -0.648, 21.594]]}}], "notes_on_the_results": {"notes": ["the search could add or remove atoms at the chemical potentials given, as if from a reservoir, and the interface energy includes what that gained; had the two crystals been their only source, with pure elements left over, the same cells would give 1.51 J/m², or less if those elements reacted in turn"]}, "run_times": ["structure search with the learned potential PET-MAD, 3 runs (166 to 187 atoms): 453 to 915 s each on 16 vCPUs (AMD EPYC, Intel Xeon).", "r²SCAN relaxation in our DFT code, 3 runs (166 to 187 atoms): 117 to 162 s each on 16 vCPUs (AMD EPYC).", "r²SCAN single point in our DFT code (187 atoms): 777 s on 16 vCPUs (AMD EPYC).", "r²SCAN single point in our DFT code, 2 runs (166 to 171 atoms): 189 to 360 s each on 16 vCPUs (AMD EPYC)."]}